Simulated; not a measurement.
{"formula": "Sr(OH)2", "space_group": "Pnma", "property": "point defect", "of": {"defect": "O vacancy", "site_is_one_of": [["O", "4c", 0.3737, 0.25, 0.8706], ["O", "4c", 0.3939, 0.25, 0.3473]]}, "method": {"name": "HSE06 supercell at one k-point, with the atoms held where r²SCAN left them after a search in PBEsol, and corrected for its size", "program": "VASP 6.6.1, with our DFT code for the band gap and the permittivities, and pydefect 0.10.1 for the correction", "known_error": "Seven anion vacancies' levels were 0.5 eV from measured ones on average."}, "notes": ["Charges from +2 to 0 were calculated, in a supercell of 80 atoms whose images lie 9.9 Å apart. There, at one mean-value k-point, away from Γ, VASP relaxed six defect structures with PBEsol, and then, with r²SCAN, the best at each charge that the defect held. A relaxation stops, often at its first step in the second functional, once it is predicted to gain under 4 meV more in the first or 8 meV in the second, and that gain is counted. One that runs out of steps may have up to 50 meV left. The size correction (after Kumagai and Oba) uses a static permittivity of 8.8 to 9.6 by axis.", "The remaining notes are on the crystal's structure and ground state.", "The gap in r²SCAN is typically 20 to 30% too narrow, by our tests."], "caution": "Some of these results are doubtful; see the notes after them.", "structure": {"cell": {"a": 9.833, "b": 3.915, "c": 6.041}, "sites": [["Sr", "4c", 0.1602, 0.25, 0.102], ["O", "4c", 0.3737, 0.25, 0.8706], ["O", "4c", 0.3939, 0.25, 0.3473], ["H", "4c", 0.4093, 0.25, 0.1885], ["H", "4c", 0.4717, 0.25, 0.8718]], "relaxed_in": "r²SCAN", "starting_structure": "a calculated one from the Materials Project"}, "values": {"host_band_gap_eV": 5.92, "stable_charges": [2, 0], "further_charges_may_be_stable": true, "transition_levels": [{"charges": "+2/0", "above_valence_band_eV": 3.21, "below_conduction_band_eV": 2.7}]}, "ground_state": {"method": "r²SCAN", "program": "our DFT code", "energy_above_hull_meV_per_atom": 0, "magnetic_order": "none"}, "notes_on_the_results": {"notes": ["VASP then ran HSE06 on three of the defect's structures and on the perfect cell, with the atoms held. Those are the states that were stable in r²SCAN or might become so, and the hybrid hasn't tested any other charge. The valence-band top is the perfect cell's highest level, moved by r²SCAN's step from its k-point to the true top, and the gap of 5.9 eV is HSE06's by our DFT code.", "As the Fermi level rises through the gap, the defect's charge goes from +2 to 0. (+2/0) lies 3.21 eV above the valence-band top and 2.70 eV below the conduction-band bottom. It takes more than one electron at once (negative U), and there the charge +1 lies 1.28 eV higher. No negative state was found to be stable in the gap.", "Counting from the valence-band top, the study from r²SCAN's energies, in the same gap, has (+2/0) at 3.08 eV.", "At a charge of +2, one O atom nearby moves 1.4 Å, to lie between two empty sites, and then has 2 H at 0.98 to 1.05 Å. At a charge of 0, one H atom nearby moves 1.0 Å, into the empty site, and then has 1 H at 1.84 Å and 3 Sr at 2.53 to 2.58 Å.", "It didn't settle on every site, so a lower one may have been missed. No run was made at a negative charge, since the search stops where PBEsol shows no level of the defect's own for more electrons, so such a state isn't ruled out.", "At a charge of 0 it has in effect become H on O's site beside a vacancy of H. No barrier to that change was calculated, so a plain vacancy may persist, with other levels. Only the nearest neighbours are listed, so longer bonds may be left out.", "HSE06 often makes so wide a gap too narrow, by a few tenths of an eV or, in the widest, by over 2 eV, so levels may lie further from one edge or both than is given, and one just inside the true gap may be missed.", "The remaining notes are on the crystal's structure and ground state.", "An estimate puts this formula's other structure higher. It rests on a stored DFT result in ABINIT's r²SCAN, shifted by a fit to the scale of our DFT code's r²SCAN. Only the shift depends on a structure that a learned potential relaxed."]}, "run_times": {"this_property": ["Our DFT code, r²SCAN single point (20 atoms, 40 k-points): 6 s on 4 vCPUs (Intel Xeon).", "Our DFT code, HSE06 single point with band energies (20 atoms, 30 k-points, bands at 2 k-points): 36 s on 16 vCPUs (AMD EPYC).", "Our DFT code, r²SCAN single point with band energies (20 atoms, 96 k-points, bands at 4 k-points): 15 s on 4 vCPUs (Intel Xeon).", "Our DFT code, r²SCAN DFPT Γ-point phonons, permittivity and Born charges with their ground state (20 atoms, 40 k-points, further k-points of its own for the field's response): 32 s on 16 vCPUs (AMD EPYC).", "pydefect, finite-size charge corrections, 8 runs: 2 to 3 s each on 4 vCPUs (AMD EPYC), summing to 19 s.", "Its runs, timed or not, include those on the perfect crystal, and the semilocal search for the defect's structures."]}}